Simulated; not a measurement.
{"formula": "CaMnN2", "space_group": "Pnma", "property": "relaxed structure and formation energy", "method": {"name": "r²SCAN", "program": "dft", "known_error": "On magnetic metals in our tests, it missed measured formation enthalpies by 0.08 eV per atom and volumes by 2% on average. Its competing phases and elements may have used any of our builds. Put on one zero, their energies agreed within 0.13 meV per atom in nine of ten, but about one magnetic run in fifty ended in another state."}, "notes": ["A learned potential took the relaxation's first steps, and DFT finished it. No distortion of lower symmetry was looked for, except any that an order of spins or orbitals brings, so the crystal may be unstable against one.", "The hull is built from a list of measured and predicted phases of these elements, in the same method. Most of those were relaxed by a learned potential and then loosely by DFT, which in a few left the potential's cell as it was.", "In our tests the cohesive energies of 22 transition metals missed by 0.4 eV per atom on average, and a compound carries its elements' errors in proportion.", "The states at the Fermi level are averaged over about 0.1 eV.", "A label such as N1 counts that element's sites, in the structure's order.", "The formation energy is relative to fcc Ca, antiferromagnetic δ-Mn (lower in r²SCAN than its usual form) and N₂ molecules.", "r²SCAN can give a metal moments that are too large, or that the real one lacks, and can choose the wrong order."], "caution": "Some of these results are doubtful; see the notes after them.", "structure": {"cell": {"a": 5.586, "b": 3.202, "c": 11.373}, "sites": [["Ca", "4c", 0.0604, 0.25, 0.1605], ["Mn", "4c", 0.38, 0.25, 0.9401], ["N", "4c", 0.2133, 0.25, 0.5182], ["N", "4c", 0.2693, 0.25, 0.8025]], "relaxed_in": "r²SCAN", "before_relaxation": {"source": "a calculated one from the Alexandria database", "space_group": "Pnma", "cell": {"a": 5.59, "b": 3.165, "c": 11.359}, "sites": [["Ca", "4c", 0.056, 0.25, 0.1538], ["Mn", "4c", 0.3918, 0.25, 0.9421], ["N", "4c", 0.2233, 0.25, 0.5218], ["N", "4c", 0.2893, 0.25, 0.8045]]}}, "values": {"formation_energy_eV_per_atom": -0.779, "energy_above_hull_meV_per_atom": 104, "cohesive_energy_eV_per_atom": 4.5, "band_gap_eV": 0.0, "states_at_fermi_level_per_eV_per_atom": 0.28, "unenhanced_sommerfeld_coefficient_mJ_per_K2_per_mol_of_atoms": 0.66, "density_g_per_cm3": 4.02, "volume_Å3_per_atom": 12.72, "magnetic_order": "antiferromagnetic", "kind_of_order_is_decided_in_this_method": true, "net_moment_μB_per_formula_unit": 0.0, "dimensions_of_bonding": 3, "is_polar": false, "nearest_neighbours_Å": {"Mn–N": 1.68, "Ca–N": 2.47}, "neighbours": {"Ca": "7 N at 2.47 to 2.81 Å", "Mn": "4 N (1 at 1.68, 2 at 1.90 and 1 at 1.92 Å) and 2 Mn at 2.49 Å [MnN₄ tetrahedron, uneven bonds, angles 99 to 126°]", "N1": "3 Mn (2 at 1.90 and 1 at 1.92 Å) and 3 Ca (2 at 2.60 and 1 at 2.81 Å)", "N2": "1 Mn at 1.68 Å and 4 Ca (2 at 2.47 and 2 at 2.48 Å)"}, "shortest_distances_of_other_pairs_Å": {"Ca–Mn": 3.08, "Ca–Ca": 3.2}, "lowest_mixture_of_other_formulas": [{"formula": "Ca2MnN3", "space_group": "P-1", "share_of_atoms": 0.75, "formation_energy_eV_per_atom": -0.981, "structure_is_by_analogy": true}, {"formula": "MnN", "space_group": "Fm-3m", "share_of_atoms": 0.25, "formation_energy_eV_per_atom": -0.587, "structure_is_from": "the Materials Project"}], "energy_above_that_mixture_meV_per_atom": 104}, "notes_on_the_results": {"notes": ["Through its 7 N, Ca shares faces with 2 Ca, edges with 4 Ca and 3 Mn, and corners with 4 Ca and 7 Mn. Through its 4 N, Mn shares edges with 3 Ca and 2 Mn, and corners with 7 Ca and 2 Mn (Mn–N–Mn 114°).", "Another structure of this formula, one built by analogy with a form of MgMnN₂, in space group R-3m, lies 86 meV per atom below the crystal. That structure has a formation energy of −0.865 eV per atom and 10.8 Å³ per atom, and is listed with 4 atoms in its primitive cell. On its own mesh of k-points, that structure's gap is 0.8 eV in r²SCAN (a full calculation may find another magnetic order, and a gap that differs by about 1 eV).", "The relaxed crystal is itself among the listed phases, one from Alexandria.", "Its electrons could fill whole bands, but these overlap the next by at least 1.03 eV.", "Without a U, r²SCAN may turn an insulating nitride with moments into a metal: in our tests HSE06 opened a gap of over 0.3 eV in 12 of 40 such metals."]}, "run_times": {"relaxation_and_ground_state": ["The learned potential PET-OMat, first guess at the structure, which DFT may not use (16 atoms): 7 s on 4 vCPUs (Intel Xeon).", "r²SCAN single point, 3 runs (16 atoms): from 17 s (240 k-points, light settings) to 19 s (40 k-points, spin-polarised) on 4 vCPUs (AMD EPYC), summing to 55 s.", "r²SCAN single point, 33 runs (spin-polarised): from 10 s (16 atoms, 216 k-points, light settings) to 45 s (16 atoms, 462 k-points) on 16 vCPUs (AMD EPYC), summing to 12 min.", "r²SCAN relaxation, 9 runs (16 atoms, spin-polarised): from 24 s (216 k-points, 6 steps) to 82 s (216 k-points, 14 steps) on 16 vCPUs (AMD EPYC), summing to 7.1 min.", "r²SCAN single point (16 atoms, 240 k-points, spin-polarised, light settings): 3.2 min on 16 vCPUs (AMD EPYC).", "r²SCAN single point with band energies (16 atoms, 462 k-points, bands at 203 k-points, spin-polarised): 64 s on 16 vCPUs (AMD EPYC).", "Together these used 6.3 vCPU-hours."]}}